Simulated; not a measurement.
{"formula": "MgInBr3", "space_group": "Pnma", "property": "surface energy and band edges", "of": {"face": "(1 0 1)", "termination": "In, with Br at 1.78 Å, In at 2.81 Å, 2 Br at 3.05 Å and Mg at 3.94 Å beneath it as cut"}, "method": {"name": "r²SCAN+rVV10 on a slab, with HSE06 for the band edges that are marked so", "program": "dft", "known_error": "In our tests on ten faces, ionisation energies were on average 0.4 eV off in HSE06 and 0.8 in r²SCAN, and up to 1.1 and 1.7 too low (MgO), and seven faces' affinities 0.3 and 0.4 eV off on average, and up to 0.9 and 1.2; the surface energy is untested."}, "notes": ["The band edges are the crystal's own, and leave out the face's states in the gap.", "The cut isn't flat, but goes round some atoms.", "The cut breaks 19.9 In–Br (3.44 to 3.54 Å) bonds per nm², for the two new faces together.", "The slab is bare and stoichiometric. A learned potential (PET-OMat) chose its cut and starting positions, from which r²SCAN+rVV10 relaxed it, with its middle held. A reconstruction may have been missed.", "The remaining notes are on the crystal's structure and ground state.", "The gap of a halide in r²SCAN+rVV10 is typically 25 to 35% too narrow, by our tests."], "structure": {"cell": {"a": 9.415, "b": 3.926, "c": 15.235}, "sites": [["Mg", "4c", 0.1612, 0.25, 0.0553], ["In", "4c", 0.4666, 0.25, 0.8248], ["Br", "4c", 0.0241, 0.25, 0.8982], ["Br", "4c", 0.1725, 0.25, 0.4977], ["Br", "4c", 0.2752, 0.25, 0.2108]], "relaxed_in": "r²SCAN+rVV10", "starting_structure": "a measured one from the Crystallography Open Database", "slab": {"atoms": 60, "thickness_A": 24.0, "surface_cell": {"a": 3.93, "b": 17.91, "gamma": 90.0}}}, "values": {"surface_energy_J_per_m2": 0.24, "ionisation_energy_eV": 4.94, "electron_affinity_eV": 2.89, "ionisation_energy_hse06_eV": 5.1, "electron_affinity_hse06_eV": 2.65, "gap_at_face_eV": 1.73, "empty_surface_states_below_conduction_bottom_eV": 0.33, "tensile_surface_stress_averaged_over_directions_N_per_m": 0.2, "outer_atoms_move_out_from_slab_middle_A": {"In": -0.42}}, "ground_state": {"method": "r²SCAN+rVV10", "program": "dft", "energy_above_hull_meV_per_atom": 4, "magnetic_order": "none"}, "notes_on_the_results": {"notes": ["Another cut of this face gives 0.24 J/m²."]}, "run_times": {"this_property": ["The learned potential PET-OMat, first guess at the structure, which DFT may not use (20 atoms): 10 s on 4 vCPUs (AMD EPYC).", "The learned potential PET-OMat, screening and relaxations of candidate slabs, 3 runs (at most 128 atoms): from 75 s (1 face) to 10 min (13 faces) on 16 vCPUs (AMD EPYC), summing to 13 min.", "r²SCAN+rVV10 relaxation in a fixed cell, 8 runs (cell with vacuum): from 17 s (20 atoms, 10 k-points, 6 steps) to 88 s (60 atoms, 10 k-points, 6 steps) on 16 vCPUs, summing to 6.0 min.", "r²SCAN+rVV10 single point, 6 runs: from 32 s (20 atoms, 36 k-points) to 82 s (40 atoms, 4 k-points, cell with vacuum) on 4 vCPUs (Intel Xeon), summing to 4.6 min.", "r²SCAN+rVV10 single point, 9 runs (cell with vacuum): from 10 s (40 atoms, 4 k-points) to 1.9 min (60 atoms, 12 k-points) on 16 vCPUs, summing to 6.8 min.", "r²SCAN+rVV10 single point with band energies, 4 runs (bands at 21 k-points, cell with vacuum): from 64 s (40 atoms, 18 k-points) to 2.1 min (60 atoms, 12 k-points) on 16 vCPUs (Intel Xeon), summing to 7.0 min.", "r²SCAN+rVV10 single point with band energies (20 atoms, 24 k-points, bands at 1 k-point): 38 s on 4 vCPUs (Intel Xeon).", "HSE06 single point with band energies (20 atoms, 24 k-points, bands at 2 k-points): 22 s on 32 vCPUs (Intel Xeon).", "HSE06 single point, 4 runs (cell with vacuum): from 42 s (20 atoms, 8 k-points) to 2.7 min (40 atoms, 4 k-points) on 16 vCPUs (Intel Xeon), summing to 8.0 min.", "Together these used 11 vCPU-hours.", "These runs were for 4 cuts of its faces together."]}}